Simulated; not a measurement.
{"formula": "Ca2MgAg4Al3", "space_group": "P-4m2", "property": "orbital make-up of the electronic states", "method": {"name": "r²SCAN, with Löwdin's projections of the states", "program": "our DFT code", "known_error": "In our tests on 61 crystals, our DFT code and VASP agreed within 0.05 eV on a centre and 1 point on a share nine times in ten, but another choice of orbitals often changes a share by 10 to 60% of itself, and typically moves a centre by 0.1 eV, or by 0.3 for an early metal's d and 0.7 for a metal's p."}, "notes": ["Our DFT code projects the states on free atoms' orbitals, made orthogonal by Löwdin's method, and our own script averages over energy, so counts and shares are approximate.", "A shell's centre is the mean energy of the middle 80% of its filled states, over all its element's atoms, and its marks are the means around their 10% and 90% points. Its count includes its share of the bonds, so a formally empty shell has one too.", "Energies are from the Fermi level, and states are counted down to −12 eV, or −17 for Al 3p. A shell may have gaps between its marks, so its centre is a mean and needn't be a level. Weight in a distant band can pull a mark far out, and the centre too.", "Densities of states are of both spins, and are converged to about 5%, except beside narrow peaks and in dips. Those at the Fermi level are averaged over about 0.1 eV, so beside a steep edge they take in its tail.", "The rest of the states lies in shells that aren't named, such as most elements' outer s, or in no orbital, as between the atoms. Most metals' empty p shells aren't projected on, so their neighbours' counts and shares take in part of that weight.", "The empty d shell of Ca is projected on for the shares, and not for the counts.", "The d shell of Ca is wide enough to take in part of the neighbours' states, so its weight at the Fermi level can be too high."], "values": {"filled_shells": {"Ag 4d": {"electrons_per_atom": 9.8, "centre_eV": -5.52, "lower_mark_eV": -6.2, "upper_mark_eV": -4.8}, "Al 3p": {"electrons_per_atom": 2.9, "centre_eV": -2.34, "lower_mark_eV": -5.8, "upper_mark_eV": -0.3}}, "states_at_the_fermi_level_per_eV_per_atom": 0.47, "mean_states_per_eV_per_atom_in_ranges_from_the_fermi_level": {"−1.5 to 0 eV": 0.43, "−0.3 to 0 eV": 0.49, "0 to 0.3 eV": 0.49, "0 to 1.5 eV": 0.4}, "shares_at_the_fermi_level_percent": {"Al 3p": 49, "Ca 3d": 22, "Ag 4d": 5, "the rest": 24}, "states_at_the_fermi_level_per_eV_per_atom_of_its_element": {"Ca 3d": 0.52, "Ag 4d": 0.063, "Al 3p": 0.77}}, "structure": {"cell": {"a": 4.41, "c": 10.982}, "sites": [["Ca", "2g", 0, 0.5, 0.2604], ["Mg", "1a", 0, 0, 0], ["Ag", "1c", 0.5, 0.5, 0.5], ["Ag", "1d", 0, 0, 0.5], ["Ag", "2g", 0, 0.5, 0.8577], ["Al", "1b", 0.5, 0.5, 0], ["Al", "2g", 0, 0.5, 0.6262]], "relaxed_in": "r²SCAN", "starting_structure": "a calculated one from the Alexandria database"}, "ground_state": {"method": "r²SCAN", "program": "our DFT code", "energy_above_hull_meV_per_atom": 63, "magnetic_order": "none"}, "notes_on_the_results": {"notes": ["Within 1.5 eV of the Fermi level the density of states, per eV and atom and averaged over about 0.1 eV, is highest (0.50) at +0.25 eV. Within 1.5 eV of the Fermi level it is lowest (0.30) at +1.30 eV."]}, "run_times": {"this_property": ["Our DFT code, r²SCAN single point with density of states, 2 runs (10 atoms, 256 k-points, 1,350-point k-mesh for the density of states): 25 to 29 s each on 16 vCPUs (AMD EPYC).", "Of these, the runs added for the analysis of the shells (methods run: r²SCAN) used 7.7 vCPU-minutes.", "Of these, the runs added for the analysis of the Fermi level (methods run: r²SCAN) used 6.7 vCPU-minutes.", "A calculation may also rest on runs that weren't added for it."]}}